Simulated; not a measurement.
{"formula": "Ca7Ge2NbN9", "space_group": "P2_1/m", "property": "band gap under pressure", "method": {"name": "r²SCAN, from cells of slightly less and more volume with the shape and atoms relaxed, at 0 K", "program": "dft", "known_error": "In our tests of r²SCAN on nine mostly stiff crystals without moments, the gap's dE/d ln V was on average 1.0 eV from the measured one and its dE/dP 7 meV per GPa, though a soft crystal's error per GPa can be many times that."}, "notes": ["The remaining notes are on the crystal's structure and ground state.", "The gap in r²SCAN is typically 20 to 30% too narrow, by our tests."], "caution": "Some of these results are doubtful; see the notes after them.", "values": {"gap_slope_with_pressure_meV_per_GPa": 0.3, "gap_slope_with_log_volume_eV": -0.02, "least_direct_gap_slope_with_log_volume_eV": -0.09, "hydrostatic_bulk_modulus_GPa": 98.3}, "structure": {"cell": {"a": 6.064, "b": 10.076, "c": 9.06, "beta": 92.86}, "sites": [["Ca", "2e", 0.0869, 0.25, 0.2006], ["Ca", "4f", 0.0687, 0.5767, 0.1701], ["Ca", "4f", 0.2482, 0.0769, 0.5063], ["Ca", "4f", 0.4288, 0.5602, 0.835], ["Ge", "2e", 0.3202, 0.25, 0.945], ["Ge", "2e", 0.5445, 0.25, 0.7211], ["Nb", "2e", 0.7219, 0.25, 0.4355], ["N", "2e", 0.2301, 0.25, 0.7361], ["N", "2e", 0.4444, 0.25, 0.3316], ["N", "2e", 0.6371, 0.25, 0.9274], ["N", "4f", 0.117, 0.6011, 0.6575], ["N", "4f", 0.2275, 0.0926, 0.0246], ["N", "4f", 0.36, 0.6042, 0.3747]], "relaxed_in": "r²SCAN", "starting_structure": "a guess, made by putting other elements into another crystal's structure, and relaxing or resizing it with learned potentials"}, "ground_state": {"method": "r²SCAN", "program": "dft", "energy_above_hull_meV_per_atom": 0, "band_gap_eV": 2.63, "magnetic_order": "none"}, "notes_on_the_results": {"notes": ["With 2% less and more volume (steps of 0.02 in ln V), and the shape and atoms relaxed, the pressure changes by +2.05 and −1.88 GPa, which is a bulk modulus of 98.3 GPa. Each 1% of volume changes a by 0.33%, b by 0.33% and c by 0.32%, and the angles too.", "The r²SCAN gap changes by 0 meV when squeezed and by −1 meV when stretched, so dE/d ln V is −0.02 eV and dE/dP is 0.3 meV per GPa.", "The least direct gap changes by +1 meV when squeezed and by −2 meV when stretched, so its dE/d ln V is −0.09 eV and its dE/dP is 0.9 meV per GPa.", "A slope of under 1 eV in the volume is within the method's error, so even its sign is unsure."]}, "run_times": {"this_property": ["r²SCAN relaxation in a fixed cell, 7 runs (38 atoms, 72 k-points): from 24 s (3 steps) to 1.8 min (6 steps) on 16 vCPUs, summing to 9.4 min.", "r²SCAN single point with band energies, 3 runs (38 atoms, 20 k-points, bands at 74 k-points): 42 to 62 s each on 16 vCPUs (Intel Xeon), summing to 2.5 min.", "Together these used 3.2 vCPU-hours."]}}